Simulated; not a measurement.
{"formula": "ZrOS", "space_group": "P4/nmm", "property": "phonon spectrum", "method": {"name": "harmonic phonons by finite displacements in r²SCAN", "program": "The DFT code for the forces and phonopy 4.13 for the interpolation, with our own scripts for the force constants and sums", "known_error": "In our tests of r²SCAN on insulators without moments, the highest optical frequency at Γ, without any longitudinal shift, was typically 1.3% from the measured one (91 crystals) and the entropy at 298 K 1.2% (62), with nine in ten within about 6 and 4%, but one soft polar mode was 30% too low."}, "notes": ["The force constants are from frozen waves at 10 distinct wavevectors, on a superlattice that is at least 14 Å across.", "The LO–TO splitting is from Born charges and ε∞ found by perturbation theory with r²SCAN.", "The optical frequencies at Γ are without the shift of the longitudinal modes.", "The sums over the modes are given whether or not the crystal survives to each temperature, and leave out anharmonicity and thermal expansion.", "An instability between the calculated wavevectors could be missed, as could a weak one to a uniform strain.", "The Debye temperature is that of a Debye spectrum with the same mean frequency, and can lie far from the usual one, which rests on the sound waves.", "The dispersion's lines are in the reciprocal axes of the conventional cell, and run from Γ up to the wave that doubles the primitive cell. A point with * is interpolated, which is least sure for the lowest branches, and can make a real mode imaginary. At ζ = 0 the longitudinal modes have their shift for that direction.", "The remaining notes are on the crystal's structure and ground state.", "A real form can lie above another if it is made at high pressure or temperature. DFT can also misrank two forms, as r²SCAN puts rutile above anatase, and hcp Co above bcc.", "The gap in r²SCAN is typically 20 to 30% too narrow, by our tests."], "caution": "The crystal's structure or ground state is in some doubt; see the notes after the results.", "values": {"has_imaginary_modes": false, "highest_frequency_cm-1": 647, "optical_frequencies_at_gamma_cm-1": [166, 166, 203, 203, 286, 290, 295, 295, 350, 378, 378, 405, 527, 571, 571], "highest_longitudinal_frequency_at_gamma_cm-1": 642, "frequencies_at_zone_boundary_cm-1": {"Z": [86, 86, 123, 123, 147, 222, 222, 230, 293, 293, 351, 369, 377, 377, 401, 570, 570, 647], "R": [145, 145, 163, 163, 226, 226, 236, 236, 273, 273, 335, 335, 464, 464, 490, 490, 529, 529], "X": [159, 159, 160, 160, 238, 238, 252, 252, 257, 257, 321, 321, 466, 466, 491, 491, 534, 534], "M": [162, 162, 180, 180, 223, 223, 272, 272, 298, 298, 320, 320, 329, 329, 446, 446, 636, 636], "A": [170, 170, 184, 184, 215, 215, 285, 285, 298, 298, 309, 309, 320, 320, 447, 447, 622, 622]}, "dispersion_cm-1": {"(ζ, 0, 0)": {"ζ = 0": [0, 0, 0, 166, 166, 203, 239, 286, 290, 295, 295, 350, 378, 405, 491, 527, 571, 571], "ζ = 1/8*": [49, 50, 83, 167, 182, 207, 242, 280, 284, 290, 293, 349, 388, 407, 495, 520, 565, 569], "ζ = 1/4*": [90, 96, 154, 168, 215, 216, 248, 254, 277, 281, 293, 343, 416, 420, 503, 504, 550, 563], "ζ = 3/8*": [124, 134, 167, 189, 225, 234, 243, 253, 258, 271, 304, 334, 442, 453, 486, 518, 524, 551], "ζ = 1/2": [159, 159, 160, 160, 238, 238, 252, 252, 257, 257, 321, 321, 466, 466, 491, 491, 534, 534]}, "(ζ, ζ, 0)": {"ζ = 0": [0, 0, 0, 166, 166, 203, 239, 286, 290, 295, 295, 350, 378, 405, 491, 527, 571, 571], "ζ = 1/8*": [61, 67, 116, 178, 186, 207, 255, 272, 276, 285, 300, 349, 367, 410, 514, 516, 546, 581], "ζ = 1/4": [116, 117, 180, 198, 213, 224, 240, 249, 271, 291, 312, 346, 348, 424, 473, 492, 571, 602], "ζ = 3/8*": [150, 161, 168, 193, 219, 221, 257, 268, 296, 308, 317, 325, 340, 365, 439, 464, 618, 625], "ζ = 1/2": [162, 162, 180, 180, 223, 223, 272, 272, 298, 298, 320, 320, 329, 329, 446, 446, 636, 636]}, "(0, 0, ζ)": {"ζ = 0": [0, 0, 0, 166, 166, 203, 203, 290, 295, 295, 350, 364, 378, 378, 405, 571, 571, 642], "ζ = 1/8*": [26, 26, 46, 160, 160, 207, 207, 284, 294, 294, 350, 365, 378, 378, 404, 571, 571, 643], "ζ = 1/4*": [51, 51, 90, 147, 147, 214, 214, 266, 294, 294, 350, 368, 377, 377, 403, 570, 570, 645], "ζ = 3/8*": [74, 74, 128, 132, 132, 220, 220, 244, 293, 293, 351, 369, 377, 377, 402, 570, 570, 646], "ζ = 1/2": [86, 86, 123, 123, 147, 222, 222, 230, 293, 293, 351, 369, 377, 377, 401, 570, 570, 647]}}, "density_of_states": {"bin_width_cm-1": 40, "percent_of_modes": [0, 1, 3, 9, 11, 11, 15, 9, 10, 3, 5, 6, 4, 4, 5, 3, 0]}, "mean_frequency_cm-1": 315, "mean_frequency_by_element_cm-1": {"Zr": 201, "O": 466, "S": 277}, "debye_temperature_of_the_mean_frequency_K": 604, "widest_gap_cm-1": 0, "zero_point_energy_meV_per_atom": 58.5, "vibrational_free_energy_meV_per_atom": {"50 K": 58, "100 K": 57, "200 K": 49, "298 K": 32, "600 K": -56, "1000 K": -230}, "vibrational_entropy_J_per_K_mol_atoms": {"50 K": 0.7, "100 K": 3.9, "200 K": 12.4, "298 K": 19.8, "600 K": 35.4, "1000 K": 47.7}, "isochoric_heat_capacity_J_per_K_mol_atoms": {"50 K": 2.0, "100 K": 8.0, "200 K": 16.5, "298 K": 20.3, "600 K": 23.6, "1000 K": 24.4}, "isochoric_specific_heat_at_298_K_J_per_g_K": 0.437, "mean_on_site_force_constant_N_per_m": {"Zr": 250, "O": 216, "S": 155}, "rms_displacement_along_one_axis_at_298_K_Å": {"Zr": 0.057, "O": 0.064, "S": 0.067}, "rms_displacement_along_one_axis_at_0_K_Å": {"Zr": 0.033, "O": 0.05, "S": 0.046}, "rms_displacement_by_axis_at_298_K_Å": {"Zr": {"c": 0.06, "perpendicular to c": 0.055}, "O": {"c": 0.066, "perpendicular to c": 0.064}, "S": {"c": 0.06, "perpendicular to c": 0.07}}}, "structure": {"origin_choice": 2, "cell": {"a": 3.601, "c": 6.377}, "sites": [["Zr", "2c", 0.25, 0.25, 0.1958], ["O", "2a", 0.75, 0.25, 0], ["S", "2c", 0.25, 0.25, 0.6288]], "relaxed_in": "r²SCAN", "starting_structure": "a calculated one from the Materials Project"}, "ground_state": {"method": "r²SCAN", "program": "dft", "energy_above_hull_meV_per_atom": 29, "magnetic_order": "none"}, "notes_on_the_results": {"notes": ["The zone's boundary is listed only where a wave doubles the cell. The softest mode there has 83% of its kinetic energy on Zr and 14% on O, and moves the atoms mostly perpendicular to c.", "The spectrum has no gap wider than 6 cm⁻¹.", "The remaining notes are on the crystal's structure and ground state.", "The crystal lies 29 meV per atom above another structure of this formula, a measured one (COD 9009070) in space group P2_13."]}, "run_times": {"this_property": ["r²SCAN single point, 7 runs (6 atoms, 512 k-points): 11 to 28 s each on 4 vCPUs (AMD EPYC), summing to 2.5 min.", "r²SCAN single point, 30 runs: from 10 s (12 atoms, 256 k-points) to 50 s (24 atoms, 128 k-points) on 16 vCPUs, summing to 12 min.", "r²SCAN DFPT permittivity and Born charges with their ground state (6 atoms, 294 k-points, further k-points of its own for the field's response): 19 s on 4 vCPUs (AMD EPYC).", "phonopy, phonon spectrum and thermal properties from given force constants (6 atoms): 3 s on 4 vCPUs (AMD EPYC).", "phonopy, phonon density of states from given force constants (6 atoms): 3 s on 4 vCPUs (AMD EPYC).", "phonopy, phonon dispersion from given force constants (6 atoms): 2 s on 4 vCPUs (AMD EPYC).", "Together these used 3.5 vCPU-hours."]}}